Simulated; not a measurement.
{"formula": "RbLiV2O6", "space_group": "C2/c", "property": "relaxed structure and formation energy", "method": {"name": "r²SCAN", "program": "dft", "known_error": "On oxides and halides in our tests, it missed measured formation enthalpies by 0.07 eV per atom and volumes by 1% on average. Its competing phases and elements may have used any of our builds. Put on one zero, their energies agreed within 0.13 meV per atom in nine of ten, but about one magnetic run in fifty ended in another state."}, "notes": ["A learned potential took the relaxation's first steps, and DFT finished it. No distortion of lower symmetry was looked for, except any that an order of spins or orbitals brings, so the crystal may be unstable against one.", "The hull is built from a list of measured and predicted phases of these elements, in the same method. Most of those were relaxed by a learned potential and then loosely by DFT, which in a few left the potential's cell as it was.", "In our tests the cohesive energies of 22 transition metals missed by 0.4 eV per atom on average, and a compound carries its elements' errors in proportion.", "A label such as O1 counts that element's sites, in the structure's order.", "The formation energy is relative to bcc Rb, bcc Li, bcc V and O₂ molecules.", "Our list of phases has no other structure of this formula, so none was compared.", "In a chromate or an alkali metal's vanadate, the gap in r²SCAN can be too wide, as four were by 15 to 23% in our tests."], "values": {"formation_energy_eV_per_atom": -2.517, "energy_above_hull_meV_per_atom": 34, "cohesive_energy_eV_per_atom": 5.39, "band_gap_eV": 3.22, "gap_is_direct": false, "least_direct_gap_eV": 3.27, "density_g_per_cm3": 2.99, "volume_Å3_per_atom": 16.14, "magnetic_order": "none", "dimensions_of_bonding": 3, "is_polar": false, "nearest_neighbours_Å": {"V–O": 1.64, "Li–O": 1.93, "Rb–O": 2.82}, "neighbours": {"Rb": "8 O (6 at 2.82 to 2.99 and 2 at 3.53 Å) and 2 Li at 3.21 Å [2 more O at 3.64 Å]", "Li": "4 O (2 at 1.93 and 2 at 1.98 Å) [LiO₄ tetrahedron, angles 95 to 122°]", "V": "4 O at 1.64 to 1.80 Å [VO₄ tetrahedron, uneven bonds, angles 106 to 112°]", "O1": "1 V at 1.64 Å, 1 Li at 1.93 Å and 1 Rb at 2.83 Å", "O2": "1 V at 1.66 Å, 1 Li at 1.98 Å and 2 Rb at 2.82 and 2.99 Å", "O3": "2 V at 1.78 and 1.80 Å (149° apart) and 1 Rb at 3.53 Å"}, "shortest_distances_of_other_pairs_Å": {"Li–V": 3.36, "V–V": 3.45, "Rb–V": 3.78, "Rb–Rb": 3.91}, "lowest_mixture_of_other_formulas": [{"formula": "Rb3V5O14", "space_group": "P31m", "share_of_atoms": 0.733, "formation_energy_eV_per_atom": -2.55, "structure_is_from": "the Materials Project"}, {"formula": "Li3VO4", "space_group": "Pmn2_1", "share_of_atoms": 0.267, "formation_energy_eV_per_atom": -2.554, "structure_is_from": "the Materials Project"}], "energy_above_that_mixture_meV_per_atom": 34}, "structure": {"cell": {"a": 10.037, "b": 11.708, "c": 5.826, "beta": 109.46}, "sites": [["Rb", "4e", 0, 0.1116, 0.25], ["Li", "4e", 0, 0.7739, 0.25], ["V", "8f", 0.1832, 0.4207, 0.1572], ["O", "8f", 0.0893, 0.306, 0.0519], ["O", "8f", 0.1466, 0.1116, 0.756], ["O", "8f", 0.151, 0.4741, 0.424]], "relaxed_in": "r²SCAN", "before_relaxation": {"source": "a calculated one from the Alexandria database", "space_group": "C2/c", "cell": {"a": 10.592, "b": 11.801, "c": 6.018, "beta": 111.37}, "sites": [["Rb", "4e", 0, 0.1166, 0.25], ["Li", "4e", 0, 0.7737, 0.25], ["V", "8f", 0.1911, 0.4205, 0.1519], ["O", "8f", 0.0958, 0.3046, 0.0539], ["O", "8f", 0.1425, 0.1135, 0.7492], ["O", "8f", 0.16, 0.4804, 0.4078]]}}, "notes_on_the_results": {"notes": ["Through its 4 O, Li shares corners with 4 V. Through its 4 O, V shares corners with 2 Li and 2 V (V–O–V 149°). That count leaves out Rb.", "No moments survive from a start with parallel spins.", "The band gap is indirect, from a point near k = (0.58, 0, 0.33) to the zone-boundary point k = (0, 1, 0). The least direct gap lies at the zone-boundary point k = (0, 1, 0). Here k is in the reciprocal axes of the conventional cell."]}, "run_times": {"relaxation_and_ground_state": ["The learned potential PET-OMat, first guess at the structure, which DFT may not use (20 atoms): 13 s on 4 vCPUs (AMD EPYC).", "r²SCAN single point (20 atoms, 36 k-points, spin-polarised): 24 s on 4 vCPUs (Intel Xeon).", "r²SCAN single point (20 atoms, 120 k-points): 4 s on 16 vCPUs (AMD EPYC).", "r²SCAN relaxation (20 atoms, 36 k-points, 8 steps): 10 s on 16 vCPUs (Intel Xeon).", "r²SCAN single point with band energies (20 atoms, 36 k-points, bands at 82 k-points): 6 s on 16 vCPUs (AMD EPYC).", "r²SCAN single point with band energies (20 atoms, 36 k-points, bands at 15 k-points): 16 s on 4 vCPUs (Intel Xeon).", "Together these used 8.9 vCPU-minutes."]}}